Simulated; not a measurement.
{"material": "amorphous Al₁O₁.₀₉N₀.₂₇ on GaN", "family": "amorphous insulators on GaN and silicon carbide", "design": {"channel": "GaN", "host": "Al", "guest": null, "share": 0.5, "nitrogen": 0.2}, "what": "one periodic stack of amorphous Al₁O₁.₀₉N₀.₂₇ and GaN(0001), with two interfaces", "formula": "Al57Ga120H18N137O69", "method": "Quenched from the melt with the learned potential PET-MAD, and partly relaxed in r²SCAN with the channel's inner planes held. The barriers use this stack's line-up, HSE06 edges for the channel, and dielectric-dependent PBE0 edges for the vibrating glass. The channel is two mirrored halves, whose backs are capped with hydrogen and face each other across a gap.", "check_against_measurements": {"summary": "Barriers for holes were compared with 18 photoemission values from three groups, mostly of simple oxides on GaN. A change of insulator within one group's values was 0.63 eV off, against 1.03 eV for predicting no change, but among the metal oxides alone it was hardly better than predicting no change. Barriers for electrons failed the same check (1.6 eV off, no better than no change), and oxynitrides, the interface's own dipole and the other properties are unchecked.", "properties": {"barrier for holes": {"bar": "missed, with an error in a change of 0.63 eV, where 0.5 was allowed and predicting no change gives 1.03", "least_change_taken_as_resolved": "0.65 eV"}}, "failed": {"barrier for electrons": "an error in a change of 1.63 eV, against a bar of 0.50 and 1.60 for predicting no change"}}, "known_limit": "Against 12 measured cases on GaN and SiC, ten of this method's conduction edges were within about 0.8 eV, as often high as low. MgO's was about 3 eV too low, and that of an oxide of Al and Ti 1.5 eV too high. So a change in the barrier for electrons between insulators was no better than predicting none.", "caveats": ["By our own rule, a cell is partly crystallised if its cations' strongest Bragg peak is over half a perfect crystal's. Glassy ones have 0.15 to 0.4 of it, and some lie between.", "The hybrid's gaps of these glasses can miss those of real films by about 2 eV either way. Silica's is 9.9 eV against a measured 8.9 (Afanas'ev and Stesmans, 2000), and MgO's barriers on GaN are 2.3 eV for holes and 0.1 for electrons, against a measured 1.2 and 2.8 (Supardan and colleagues, 2019)."], "against_photoemission": "This very pair wasn't compared. In the check's Al₂O₃ on GaN, the insulator's conduction edge over the channel's valence edge is 0.13 eV above the median of 3 series of measurements (whose values span 0.8 eV), and the barrier for holes is within 0.1 eV of the median of 2 series of measurements (whose values span 0.8 eV). Nitrogen moves the valence edge, and this design may miss by another amount.", "quench_ps": 13.8, "partly_crystallised": false, "strongest_bragg_peak_of_the_cations": 0.231, "barriers_ev": {"electrons": 2.033, "holes": 0.739}, "r2scan_gap_at_one_k_point_ev": 1.342, "largest_force_left_ev_angstrom": 0.033, "structure_from_learned_potential": {"lattice_angstrom": [[9.567, 5.524, 0.0], [-9.567, 5.524, 0.0], [0.0, 0.0, 45.449]], "sites_fractional": [["Ga", 0.0049, 0.5025, 0.619], ["Ga", 0.1681, 0.8369, 0.6182], ["Ga", 0.0044, 0.0082, 0.6168], ["Ga", 0.172, 0.3409, 0.6199], ["Ga", 0.3319, 0.6678, 0.6156], ["Ga", 0.3364, 0.172, 0.616], ["Ga", 0.5032, 0.5035, 0.6142], ["Ga", 0.6705, 0.8354, 0.6146], ["Ga", 0.5025, 0.0048, 0.6132], ["Ga", 0.6665, 0.3367, 0.6165], ["Ga", 0.8303, 0.6674, 0.6182], ["Ga", 0.8396, 0.1722, 0.6196], ["N", 0.166, 0.671, 0.6035], ["N", 0.3325, 0.0017, 0.6023], ["N", 0.1697, 0.1738, 0.603], ["N", 0.3343, 0.5031, 0.6026], ["N", 0.5017, 0.8353, 0.6026], ["N", 0.5019, 0.3351, 0.601], ["N", 0.6692, 0.6699, 0.6015], ["N", 0.8366, 0.0042, 0.6033], ["N", 0.6736, 0.172, 0.6032], ["N", 0.8373, 0.5036, 0.6048], ["N", 0.9992, 0.8359, 0.6047], ["N", 0.0055, 0.3383, 0.6038], ["Ga", 0.1658, 0.6671, 0.5604], ["Ga", 0.3322, 1.0, 0.5597], ["Ga", 0.1672, 0.1684, 0.5603], ["Ga", 0.3324, 0.4993, 0.56], ["Ga", 0.5, 0.8329, 0.5595], ["Ga", 0.5002, 0.333, 0.5592], ["Ga", 0.6673, 0.6668, 0.5592], ["Ga", 0.8344, 0.0015, 0.5602], ["Ga", 0.6691, 0.1683, 0.5601], ["Ga", 0.8344, 0.5007, 0.5609], ["Ga", 0.9997, 0.8336, 0.5609], ["Ga", 0.0012, 0.334, 0.561], ["N", 0.0, 0.5, 0.5461], ["N", 0.1667, 0.8333, 0.5461], ["N", 0.0, 0.0, 0.5461], ["N", 0.1667, 0.3333, 0.5461], ["N", 0.3333, 0.6667, 0.5461], ["N", 0.3333, 0.1667, 0.5461], ["N", 0.5, 0.5, 0.5461], ["N", 0.6667, 0.8333, 0.5461], ["N", 0.5, 0.0, 0.5461], ["N", 0.6667, 0.3333, 0.5461], ["N", 0.8333, 0.6667, 0.5461], ["N", 0.8333, 0.1667, 0.5461], ["Ga", 0.0, 0.5, 0.5031], ["Ga", 0.1667, 0.8333, 0.5031], ["Ga", 0.0, 0.0, 0.5031], ["Ga", 0.1667, 0.3333, 0.5031], ["Ga", 0.3333, 0.6667, 0.5031], ["Ga", 0.3333, 0.1667, 0.5031], ["Ga", 0.5, 0.5, 0.5031], ["Ga", 0.6667, 0.8333, 0.5031], ["Ga", 0.5, 0.0, 0.5031], ["Ga", 0.6667, 0.3333, 0.5031], ["Ga", 0.8333, 0.6667, 0.5031], ["Ga", 0.8333, 0.1667, 0.5031], ["N", 0.1667, 0.6667, 0.489], ["N", 0.3333, 1.0, 0.489], ["N", 0.1667, 0.1667, 0.489], ["N", 0.3333, 0.5, 0.489], ["N", 0.5, 0.8333, 0.489], ["N", 0.5, 0.3333, 0.489], ["N", 0.6667, 0.6667, 0.489], ["N", 0.8333, 1.0, 0.489], ["N", 0.6667, 0.1667, 0.489], ["N", 0.8333, 0.5, 0.489], ["N", 0.0, 0.8333, 0.489], ["N", 1.0, 0.3333, 0.489], ["Ga", 0.1667, 0.6667, 0.4459], ["Ga", 0.3333, 1.0, 0.4459], ["Ga", 0.1667, 0.1667, 0.4459], ["Ga", 0.3333, 0.5, 0.4459], ["Ga", 0.5, 0.8333, 0.4459], ["Ga", 0.5, 0.3333, 0.4459], ["Ga", 0.6667, 0.6667, 0.4459], ["Ga", 0.8333, 1.0, 0.4459], ["Ga", 0.6667, 0.1667, 0.4459], ["Ga", 0.8333, 0.5, 0.4459], ["Ga", 0.0, 0.8333, 0.4459], ["Ga", 1.0, 0.3333, 0.4459], ["N", 0.0, 0.5, 0.4318], ["N", 0.1667, 0.8333, 0.4318], ["N", 0.0, 0.0, 0.4318], ["N", 0.1667, 0.3333, 0.4318], ["N", 0.3333, 0.6667, 0.4318], ["N", 0.3333, 0.1667, 0.4318], ["N", 0.5, 0.5, 0.4318], ["N", 0.6667, 0.8333, 0.4318], ["N", 0.5, 0.0, 0.4318], ["N", 0.6667, 0.3333, 0.4318], ["N", 0.8333, 0.6667, 0.4318], ["N", 0.8333, 0.1667, 0.4318], ["Ga", 0.0, 0.5, 0.3888], ["Ga", 0.1667, 0.8333, 0.3888], ["Ga", 0.0, 0.0, 0.3888], ["Ga", 0.1667, 0.3333, 0.3888], ["Ga", 0.3333, 0.6667, 0.3888], ["Ga", 0.3333, 0.1667, 0.3888], ["Ga", 0.5, 0.5, 0.3888], ["Ga", 0.6667, 0.8333, 0.3888], ["Ga", 0.5, 0.0, 0.3888], ["Ga", 0.6667, 0.3333, 0.3888], ["Ga", 0.8333, 0.6667, 0.3888], ["Ga", 0.8333, 0.1667, 0.3888], ["N", 0.1667, 0.6667, 0.3747], ["N", 0.3333, 1.0, 0.3747], ["N", 0.1667, 0.1667, 0.3747], ["N", 0.3333, 0.5, 0.3747], ["N", 0.5, 0.8333, 0.3747], ["N", 0.5, 0.3333, 0.3747], ["N", 0.6667, 0.6667, 0.3747], ["N", 0.8333, 1.0, 0.3747], ["N", 0.6667, 0.1667, 0.3747], ["N", 0.8333, 0.5, 0.3747], ["N", 0.0, 0.8333, 0.3747], ["N", 1.0, 0.3333, 0.3747], ["H", 0.3333, 1.0, 0.3522], ["H", 0.1667, 0.1667, 0.3522], ["H", 0.3333, 0.5, 0.3522], ["H", 0.5, 0.8333, 0.3522], ["H", 0.6667, 0.6667, 0.3522], ["H", 0.6667, 0.1667, 0.3522], ["H", 0.8333, 0.5, 0.3522], ["H", 0.0, 0.8333, 0.3522], ["H", 1.0, 0.3333, 0.3522], ["Ga", 0.0002, 0.5015, 0.0022], ["Ga", 0.1652, 0.8281, 0.0013], ["Ga", 0.9982, 0.992, 0.0009], ["Ga", 0.1682, 0.3319, 0.9998], ["Ga", 0.3397, 0.6674, 0.9997], ["Ga", 0.3291, 0.1545, 0.996], ["Ga", 0.5005, 0.4975, 0.002], ["Ga", 0.6708, 0.834, 0.0004], ["Ga", 0.5091, 0.9971, 0.0015], ["Ga", 0.6648, 0.332, 0.0031], ["Ga", 0.832, 0.6625, 0.0006], ["Ga", 0.8416, 0.1731, 0.0012], ["N", 0.1716, 0.6648, 0.0139], ["N", 0.3372, 0.9956, 0.013], ["N", 0.1675, 0.1631, 0.0121], ["N", 0.3331, 0.4972, 0.0138], ["N", 0.5032, 0.8284, 0.0154], ["N", 0.4924, 0.3241, 0.0133], ["N", 0.6657, 0.6653, 0.0147], ["N", 0.8371, 0.003, 0.0145], ["N", 0.6712, 0.1681, 0.015], ["N", 0.8321, 0.4977, 0.0162], ["N", 0.9991, 0.8283, 0.0158], ["N", 0.0071, 0.3377, 0.0149], ["Ga", 0.1679, 0.6667, 0.0572], ["Ga", 0.334, 0.0, 0.0566], ["Ga", 0.1673, 0.1662, 0.0563], ["Ga", 0.333, 0.5, 0.0571], ["Ga", 0.5004, 0.8322, 0.0577], ["Ga", 0.498, 0.3312, 0.057], ["Ga", 0.667, 0.6671, 0.0574], ["Ga", 0.8338, 0.0002, 0.0573], ["Ga", 0.6674, 0.1667, 0.0577], ["Ga", 0.8334, 0.5004, 0.0582], ["Ga", 0.9996, 0.8325, 0.0578], ["Ga", 0.0012, 0.3339, 0.0576], ["N", 0.0, 0.5, 0.0712], ["N", 0.1667, 0.8333, 0.0712], ["N", 0.0, 0.0, 0.0712], ["N", 0.1667, 0.3333, 0.0712], ["N", 0.3333, 0.6667, 0.0712], ["N", 0.3333, 0.1667, 0.0712], ["N", 0.5, 0.5, 0.0712], ["N", 0.6667, 0.8333, 0.0712], ["N", 0.5, 0.0, 0.0712], ["N", 0.6667, 0.3333, 0.0712], ["N", 0.8333, 0.6667, 0.0712], ["N", 0.8333, 0.1667, 0.0712], ["Ga", 0.0, 0.5, 0.1143], ["Ga", 0.1667, 0.8333, 0.1143], ["Ga", 0.0, 0.0, 0.1143], ["Ga", 0.1667, 0.3333, 0.1143], ["Ga", 0.3333, 0.6667, 0.1143], ["Ga", 0.3333, 0.1667, 0.1143], ["Ga", 0.5, 0.5, 0.1143], ["Ga", 0.6667, 0.8333, 0.1143], ["Ga", 0.5, 0.0, 0.1143], ["Ga", 0.6667, 0.3333, 0.1143], ["Ga", 0.8333, 0.6667, 0.1143], ["Ga", 0.8333, 0.1667, 0.1143], ["N", 0.1667, 0.6667, 0.1284], ["N", 0.3333, 1.0, 0.1284], ["N", 0.1667, 0.1667, 0.1284], ["N", 0.3333, 0.5, 0.1284], ["N", 0.5, 0.8333, 0.1284], ["N", 0.5, 0.3333, 0.1284], ["N", 0.6667, 0.6667, 0.1284], ["N", 0.8333, 1.0, 0.1284], ["N", 0.6667, 0.1667, 0.1284], ["N", 0.8333, 0.5, 0.1284], ["N", 0.0, 0.8333, 0.1284], ["N", 1.0, 0.3333, 0.1284], ["Ga", 0.1667, 0.6667, 0.1714], ["Ga", 0.3333, 1.0, 0.1714], ["Ga", 0.1667, 0.1667, 0.1714], ["Ga", 0.3333, 0.5, 0.1714], ["Ga", 0.5, 0.8333, 0.1714], ["Ga", 0.5, 0.3333, 0.1714], ["Ga", 0.6667, 0.6667, 0.1714], ["Ga", 0.8333, 1.0, 0.1714], ["Ga", 0.6667, 0.1667, 0.1714], ["Ga", 0.8333, 0.5, 0.1714], ["Ga", 0.0, 0.8333, 0.1714], ["Ga", 1.0, 0.3333, 0.1714], ["N", 0.0, 0.5, 0.1855], ["N", 0.1667, 0.8333, 0.1855], ["N", 0.0, 0.0, 0.1855], ["N", 0.1667, 0.3333, 0.1855], ["N", 0.3333, 0.6667, 0.1855], ["N", 0.3333, 0.1667, 0.1855], ["N", 0.5, 0.5, 0.1855], ["N", 0.6667, 0.8333, 0.1855], ["N", 0.5, 0.0, 0.1855], ["N", 0.6667, 0.3333, 0.1855], ["N", 0.8333, 0.6667, 0.1855], ["N", 0.8333, 0.1667, 0.1855], ["Ga", 0.0, 0.5, 0.2286], ["Ga", 0.1667, 0.8333, 0.2286], ["Ga", 0.0, 0.0, 0.2286], ["Ga", 0.1667, 0.3333, 0.2286], ["Ga", 0.3333, 0.6667, 0.2286], ["Ga", 0.3333, 0.1667, 0.2286], ["Ga", 0.5, 0.5, 0.2286], ["Ga", 0.6667, 0.8333, 0.2286], ["Ga", 0.5, 0.0, 0.2286], ["Ga", 0.6667, 0.3333, 0.2286], ["Ga", 0.8333, 0.6667, 0.2286], ["Ga", 0.8333, 0.1667, 0.2286], ["N", 0.1667, 0.6667, 0.2427], ["N", 0.3333, 1.0, 0.2427], ["N", 0.1667, 0.1667, 0.2427], ["N", 0.3333, 0.5, 0.2427], ["N", 0.5, 0.8333, 0.2427], ["N", 0.5, 0.3333, 0.2427], ["N", 0.6667, 0.6667, 0.2427], ["N", 0.8333, 1.0, 0.2427], ["N", 0.6667, 0.1667, 0.2427], ["N", 0.8333, 0.5, 0.2427], ["N", 0.0, 0.8333, 0.2427], ["N", 1.0, 0.3333, 0.2427], ["H", 0.3333, 1.0, 0.2651], ["H", 0.1667, 0.1667, 0.2651], ["H", 0.3333, 0.5, 0.2651], ["H", 0.5, 0.8333, 0.2651], ["H", 0.6667, 0.6667, 0.2651], ["H", 0.6667, 0.1667, 0.2651], ["H", 0.8333, 0.5, 0.2651], ["H", 0.0, 0.8333, 0.2651], ["H", 1.0, 0.3333, 0.2651], ["O", 0.9671, 0.9222, 0.8627], ["N", 0.1349, 0.5001, 0.8072], ["O", 0.2945, 0.9607, 0.7749], ["O", 0.4944, 0.4871, 0.9602], ["Al", 0.7299, 0.7738, 0.7388], ["Al", 0.7955, 0.6703, 0.8911], ["N", 0.1906, 0.3501, 0.6633], ["O", 0.9648, 0.4991, 0.9618], ["O", 0.9836, 0.5051, 0.8591], ["O", 0.8722, 0.4884, 0.8038], ["N", 0.3418, 0.1715, 0.6583], ["Al", 0.3562, 0.343, 0.6722], ["Al", 0.5531, 0.3074, 0.7238], ["O", 0.066, 0.3443, 0.9023], ["O", 0.2848, 0.659, 0.7593], ["Al", 0.9196, 0.4732, 0.6909], ["O", 0.3107, 0.2901, 0.8704], ["Al", 0.913, 0.1365, 0.8401], ["Al", 0.8829, 0.8499, 0.8254], ["Al", 0.3462, 0.9359, 0.8422], ["N", 0.861, 0.2034, 0.959], ["N", 0.9965, 0.8076, 0.8045], ["O", 0.3969, 0.856, 0.8144], ["N", 0.1643, 0.9775, 0.7117], ["Al", 0.4356, 0.6378, 0.8755], ["Al", 0.3511, 0.5048, 0.9446], ["Al", 0.8368, 0.8123, 0.9422], ["Al", 0.8689, 0.9648, 0.8888], ["N", 0.4437, 0.2417, 0.7574], ["O", 0.5451, 0.7927, 0.8532], ["O", 0.2458, 0.032, 0.8319], ["O", 0.5018, 0.4837, 0.6539], ["Al", 0.8293, 0.4986, 0.841], ["Al", 0.9919, 0.6572, 0.9414], ["O", 0.9273, 0.0714, 0.9201], ["O", 0.1656, 0.8671, 0.659], ["O", 0.0331, 0.5072, 0.6596], ["Al", 0.2863, 0.0595, 0.7442], ["O", 0.5461, 0.7055, 0.7457], ["Al", 0.0068, 0.0094, 0.7315], ["Al", 0.2013, 0.5183, 0.6811], ["Al", 0.4527, 0.5331, 0.7257], ["N", 0.0421, 0.4415, 0.7147], ["O", 0.1804, 0.3513, 0.9571], ["O", 0.8407, 0.9467, 0.7552], ["O", 0.7024, 0.7568, 0.8169], ["O", 0.5471, 0.1573, 0.8056], ["O", 0.6537, 0.8293, 0.656], ["O", 0.3634, 0.4723, 0.907], ["Al", 0.472, 0.3996, 0.8901], ["O", 0.3472, 0.5857, 0.7069], ["Al", 0.0841, 0.8653, 0.8797], ["Al", 0.2933, 0.5457, 0.7853], ["Al", 0.8552, 0.6007, 0.7282], ["N", 0.4883, 0.2399, 0.9026], ["O", 0.1909, 0.0097, 0.9046], ["Al", 0.669, 0.3415, 0.8947], ["N", 0.8134, 0.6474, 0.9594], ["O", 0.9737, 0.6594, 0.6985], ["Al", 0.2022, 0.3663, 0.8766], ["O", 0.5648, 0.9799, 0.9644], ["Al", 0.9542, 0.3761, 0.7995], ["Al", 0.5952, 0.0427, 0.7202], ["Al", 0.14, 0.8068, 0.6965], ["O", 0.7012, 0.3343, 0.8562], ["O", 0.3375, 0.6843, 0.6564], ["Al", 0.2375, 0.1906, 0.8391], ["Al", 0.4674, 0.9801, 0.7853], ["Al", 0.2615, 0.7612, 0.8998], ["O", 0.7545, 0.8002, 0.9049], ["O", 0.5281, 0.0355, 0.8583], ["O", 0.0334, 0.0405, 0.6586], ["O", 0.019, 0.1649, 0.7137], ["O", 0.9914, 0.6139, 0.7538], ["Al", 0.0204, 0.2409, 0.9356], ["Al", 0.5569, 0.808, 0.8148], ["Al", 0.821, 0.3408, 0.9494], ["Al", 0.5823, 0.9264, 0.8788], ["O", 0.5124, 0.1393, 0.7069], ["O", 0.993, 0.9539, 0.9606], ["Al", 0.7399, 0.0255, 0.9449], ["O", 0.2513, 0.5389, 0.8634], ["O", 0.8728, 0.1787, 0.6587], ["Al", 0.1259, 0.9428, 0.9414], ["Al", 0.1553, 0.6001, 0.8414], ["O", 0.5179, 0.5421, 0.8614], ["Al", 0.652, 0.4926, 0.946], ["O", 0.7866, 0.0317, 0.8664], ["O", 0.6374, 0.3232, 0.6569], ["O", 0.7827, 0.6544, 0.6579], ["N", 0.7394, 0.4373, 0.7091], ["N", 0.4255, 0.759, 0.9009], ["Al", 0.5738, 0.5784, 0.8238], ["Al", 0.2883, 0.2682, 0.7689], ["Al", 0.6365, 0.4928, 0.6803], ["O", 0.7942, 0.6658, 0.7562], ["Al", 0.7527, 0.775, 0.6787], ["O", 0.3216, 0.4345, 0.7593], ["Al", 0.9421, 0.2608, 0.7312], ["O", 0.1269, 0.8019, 0.9614], ["O", 0.6474, 0.9761, 0.7963], ["Al", 0.1542, 0.9623, 0.794], ["O", 0.6475, 0.6421, 0.7044], ["N", 0.145, 0.0853, 0.7642], ["N", 0.6645, 0.5026, 0.9059], ["O", 0.6379, 0.9938, 0.9142], ["O", 0.8384, 0.2349, 0.8259], ["O", 0.5014, 0.0011, 0.6546], ["Al", 0.8226, 0.0495, 0.7819], ["Al", 0.0194, 0.1871, 0.6743], ["Al", 0.6568, 0.1778, 0.8362], ["O", 0.9275, 0.2418, 0.7719], ["O", 0.6136, 0.4547, 0.8102], ["O", 0.6703, 0.3462, 0.9612], ["O", 0.2413, 0.7471, 0.713], ["N", 0.9695, 0.7676, 0.9123], ["O", 0.4911, 0.9408, 0.7496], ["O", 0.1049, 0.6178, 0.9152], ["Al", 0.4994, 0.1557, 0.6684], ["O", 0.83, 0.3662, 0.9108], ["Al", 0.1334, 0.6044, 0.7378], ["O", 0.3473, 0.916, 0.9241], ["Al", 0.1782, 0.0272, 0.6724], ["O", 0.7211, 0.8649, 0.9601], ["Al", 0.5032, 0.289, 0.7959], ["Al", 0.4161, 0.7594, 0.731], ["Al", 0.0028, 0.4629, 0.8955], ["Al", 0.4983, 0.8385, 0.6661], ["O", 0.5356, 0.879, 0.7025], ["O", 0.0925, 0.2279, 0.8487], ["Al", 0.4695, 0.858, 0.9353], ["O", 0.9092, 0.0236, 0.8129], ["O", 0.3748, 0.6699, 0.9588], ["O", 0.2909, 0.096, 0.9562], ["O", 0.4478, 0.6213, 0.807], ["Al", 0.9128, 0.6505, 0.7838], ["O", 0.8654, 0.8679, 0.7079], ["N", 0.4585, 0.3843, 0.706], ["O", 0.7651, 0.1609, 0.7251], ["N", 0.2023, 0.7926, 0.8635], ["O", 0.3353, 0.2778, 0.8075], ["Al", 0.3655, 0.0876, 0.9201], ["O", 0.8244, 0.6442, 0.8541]]}, "structure_after_r2scan": {"lattice_angstrom": [[9.567, 5.524, 0.0], [-9.567, 5.524, 0.0], [0.0, 0.0, 45.449]], "sites_fractional": [["Ga", 0.0028, 0.502, 0.6191], ["Ga", 0.1666, 0.8366, 0.6184], ["Ga", 0.003, 0.0078, 0.6168], ["Ga", 0.1702, 0.3405, 0.6199], ["Ga", 0.3304, 0.6673, 0.6158], ["Ga", 0.3347, 0.1719, 0.6162], ["Ga", 0.5019, 0.5028, 0.6143], ["Ga", 0.6687, 0.8351, 0.6148], ["Ga", 0.501, 0.0043, 0.6134], ["Ga", 0.6648, 0.3355, 0.6166], ["Ga", 0.8285, 0.6673, 0.6184], ["Ga", 0.8383, 0.1718, 0.6193], ["N", 0.1645, 0.6707, 0.6035], ["N", 0.3312, 0.0016, 0.6024], ["N", 0.1682, 0.1735, 0.6029], ["N", 0.3331, 0.5029, 0.6027], ["N", 0.5003, 0.8351, 0.6025], ["N", 0.5006, 0.3347, 0.601], ["N", 0.6675, 0.6697, 0.6015], ["N", 0.8352, 0.0034, 0.6033], ["N", 0.6721, 0.1711, 0.6031], ["N", 0.8355, 0.5033, 0.6048], ["N", 0.998, 0.8357, 0.6047], ["N", 0.0042, 0.3385, 0.6037], ["Ga", 0.1656, 0.6671, 0.5605], ["Ga", 0.3321, 0.0, 0.5598], ["Ga", 0.1671, 0.1685, 0.5604], ["Ga", 0.3322, 0.4992, 0.5601], ["Ga", 0.4998, 0.8329, 0.5596], ["Ga", 0.5, 0.3329, 0.5593], ["Ga", 0.6671, 0.6668, 0.5594], ["Ga", 0.8342, 0.0014, 0.5603], ["Ga", 0.6689, 0.1682, 0.5602], ["Ga", 0.8342, 0.5007, 0.5611], ["Ga", 0.9995, 0.8335, 0.561], ["Ga", 0.0012, 0.3342, 0.5611], ["N", 0.0, 0.5, 0.5461], ["N", 0.1667, 0.8333, 0.5461], ["N", 0.0, 0.0, 0.5461], ["N", 0.1667, 0.3333, 0.5461], ["N", 0.3333, 0.6667, 0.5461], ["N", 0.3333, 0.1667, 0.5461], ["N", 0.5, 0.5, 0.5461], ["N", 0.6667, 0.8333, 0.5461], ["N", 0.5, 0.0, 0.5461], ["N", 0.6667, 0.3333, 0.5461], ["N", 0.8333, 0.6667, 0.5461], ["N", 0.8333, 0.1667, 0.5461], ["Ga", 0.0, 0.5, 0.5031], ["Ga", 0.1667, 0.8333, 0.5031], ["Ga", 0.0, 0.0, 0.5031], ["Ga", 0.1667, 0.3333, 0.5031], ["Ga", 0.3333, 0.6667, 0.5031], ["Ga", 0.3333, 0.1667, 0.5031], ["Ga", 0.5, 0.5, 0.5031], ["Ga", 0.6667, 0.8333, 0.5031], ["Ga", 0.5, 0.0, 0.5031], ["Ga", 0.6667, 0.3333, 0.5031], ["Ga", 0.8333, 0.6667, 0.5031], ["Ga", 0.8333, 0.1667, 0.5031], ["N", 0.1667, 0.6667, 0.489], ["N", 0.3333, 1.0, 0.489], ["N", 0.1667, 0.1667, 0.489], ["N", 0.3333, 0.5, 0.489], ["N", 0.5, 0.8333, 0.489], ["N", 0.5, 0.3333, 0.489], ["N", 0.6667, 0.6667, 0.489], ["N", 0.8333, 1.0, 0.489], ["N", 0.6667, 0.1667, 0.489], ["N", 0.8333, 0.5, 0.489], ["N", 0.0, 0.8333, 0.489], ["N", 1.0, 0.3333, 0.489], ["Ga", 0.1667, 0.6667, 0.4459], ["Ga", 0.3333, 1.0, 0.4459], ["Ga", 0.1667, 0.1667, 0.4459], ["Ga", 0.3333, 0.5, 0.4459], ["Ga", 0.5, 0.8333, 0.4459], ["Ga", 0.5, 0.3333, 0.4459], ["Ga", 0.6667, 0.6667, 0.4459], ["Ga", 0.8333, 1.0, 0.4459], ["Ga", 0.6667, 0.1667, 0.4459], ["Ga", 0.8333, 0.5, 0.4459], ["Ga", 0.0, 0.8333, 0.4459], ["Ga", 1.0, 0.3333, 0.4459], ["N", 0.0, 0.5, 0.4318], ["N", 0.1667, 0.8333, 0.4318], ["N", 0.0, 0.0, 0.4318], ["N", 0.1667, 0.3333, 0.4318], ["N", 0.3333, 0.6667, 0.4318], ["N", 0.3333, 0.1667, 0.4318], ["N", 0.5, 0.5, 0.4318], ["N", 0.6667, 0.8333, 0.4318], ["N", 0.5, 0.0, 0.4318], ["N", 0.6667, 0.3333, 0.4318], ["N", 0.8333, 0.6667, 0.4318], ["N", 0.8333, 0.1667, 0.4318], ["Ga", 0.0, 0.5, 0.3888], ["Ga", 0.1667, 0.8333, 0.3888], ["Ga", 0.0, 0.0, 0.3888], ["Ga", 0.1667, 0.3333, 0.3888], ["Ga", 0.3333, 0.6667, 0.3888], ["Ga", 0.3333, 0.1667, 0.3888], ["Ga", 0.5, 0.5, 0.3888], ["Ga", 0.6667, 0.8333, 0.3888], ["Ga", 0.5, 0.0, 0.3888], ["Ga", 0.6667, 0.3333, 0.3888], ["Ga", 0.8333, 0.6667, 0.3888], ["Ga", 0.8333, 0.1667, 0.3888], ["N", 0.1667, 0.6667, 0.3747], ["N", 0.3333, 1.0, 0.3747], ["N", 0.1667, 0.1667, 0.3747], ["N", 0.3333, 0.5, 0.3747], ["N", 0.5, 0.8333, 0.3747], ["N", 0.5, 0.3333, 0.3747], ["N", 0.6667, 0.6667, 0.3747], ["N", 0.8333, 1.0, 0.3747], ["N", 0.6667, 0.1667, 0.3747], ["N", 0.8333, 0.5, 0.3747], ["N", 0.0, 0.8333, 0.3747], ["N", 1.0, 0.3333, 0.3747], ["H", 0.3333, 1.0, 0.3522], ["H", 0.1667, 0.1667, 0.3522], ["H", 0.3333, 0.5, 0.3522], ["H", 0.5, 0.8333, 0.3522], ["H", 0.6667, 0.6667, 0.3522], ["H", 0.6667, 0.1667, 0.3522], ["H", 0.8333, 0.5, 0.3522], ["H", 0.0, 0.8333, 0.3522], ["H", 1.0, 0.3333, 0.3522], ["Ga", 0.9982, 0.5004, 0.0019], ["Ga", 0.163, 0.8269, 0.001], ["Ga", 0.9963, 0.9908, 0.0005], ["Ga", 0.1662, 0.3306, 0.9997], ["Ga", 0.3375, 0.6658, 0.9995], ["Ga", 0.3268, 0.1533, 0.9958], ["Ga", 0.4982, 0.4968, 0.0018], ["Ga", 0.6685, 0.8333, 0.9998], ["Ga", 0.5067, 0.9958, 0.0011], ["Ga", 0.6629, 0.3313, 0.0029], ["Ga", 0.8297, 0.6613, 0.0003], ["Ga", 0.8387, 0.1715, 0.001], ["N", 0.1694, 0.6636, 0.0139], ["N", 0.3352, 0.9945, 0.0129], ["N", 0.1656, 0.162, 0.0122], ["N", 0.331, 0.4957, 0.014], ["N", 0.5015, 0.8274, 0.0153], ["N", 0.4907, 0.3237, 0.0133], ["N", 0.6637, 0.665, 0.0146], ["N", 0.8354, 0.0019, 0.0143], ["N", 0.669, 0.1671, 0.0149], ["N", 0.8306, 0.4969, 0.0162], ["N", 0.9975, 0.8276, 0.0157], ["N", 0.005, 0.3364, 0.0147], ["Ga", 0.1676, 0.6666, 0.057], ["Ga", 0.3338, 0.9998, 0.0564], ["Ga", 0.167, 0.166, 0.0561], ["Ga", 0.3327, 0.4998, 0.0571], ["Ga", 0.5004, 0.8322, 0.0575], ["Ga", 0.4977, 0.3312, 0.0568], ["Ga", 0.6668, 0.6672, 0.0572], ["Ga", 0.8336, 0.0001, 0.0571], ["Ga", 0.6672, 0.1666, 0.0576], ["Ga", 0.8332, 0.5005, 0.0581], ["Ga", 0.9993, 0.8324, 0.0576], ["Ga", 0.0009, 0.3339, 0.0574], ["N", 0.0, 0.5, 0.0712], ["N", 0.1667, 0.8333, 0.0712], ["N", 0.0, 0.0, 0.0712], ["N", 0.1667, 0.3333, 0.0712], ["N", 0.3333, 0.6667, 0.0712], ["N", 0.3333, 0.1667, 0.0712], ["N", 0.5, 0.5, 0.0712], ["N", 0.6667, 0.8333, 0.0712], ["N", 0.5, 0.0, 0.0712], ["N", 0.6667, 0.3333, 0.0712], ["N", 0.8333, 0.6667, 0.0712], ["N", 0.8333, 0.1667, 0.0712], ["Ga", 0.0, 0.5, 0.1143], ["Ga", 0.1667, 0.8333, 0.1143], ["Ga", 0.0, 0.0, 0.1143], ["Ga", 0.1667, 0.3333, 0.1143], ["Ga", 0.3333, 0.6667, 0.1143], ["Ga", 0.3333, 0.1667, 0.1143], ["Ga", 0.5, 0.5, 0.1143], ["Ga", 0.6667, 0.8333, 0.1143], ["Ga", 0.5, 0.0, 0.1143], ["Ga", 0.6667, 0.3333, 0.1143], ["Ga", 0.8333, 0.6667, 0.1143], ["Ga", 0.8333, 0.1667, 0.1143], ["N", 0.1667, 0.6667, 0.1284], ["N", 0.3333, 1.0, 0.1284], ["N", 0.1667, 0.1667, 0.1284], ["N", 0.3333, 0.5, 0.1284], ["N", 0.5, 0.8333, 0.1284], ["N", 0.5, 0.3333, 0.1284], ["N", 0.6667, 0.6667, 0.1284], ["N", 0.8333, 1.0, 0.1284], ["N", 0.6667, 0.1667, 0.1284], ["N", 0.8333, 0.5, 0.1284], ["N", 0.0, 0.8333, 0.1284], ["N", 1.0, 0.3333, 0.1284], ["Ga", 0.1667, 0.6667, 0.1714], ["Ga", 0.3333, 1.0, 0.1714], ["Ga", 0.1667, 0.1667, 0.1714], ["Ga", 0.3333, 0.5, 0.1714], ["Ga", 0.5, 0.8333, 0.1714], ["Ga", 0.5, 0.3333, 0.1714], ["Ga", 0.6667, 0.6667, 0.1714], ["Ga", 0.8333, 1.0, 0.1714], ["Ga", 0.6667, 0.1667, 0.1714], ["Ga", 0.8333, 0.5, 0.1714], ["Ga", 0.0, 0.8333, 0.1714], ["Ga", 1.0, 0.3333, 0.1714], ["N", 0.0, 0.5, 0.1855], ["N", 0.1667, 0.8333, 0.1855], ["N", 0.0, 0.0, 0.1855], ["N", 0.1667, 0.3333, 0.1855], ["N", 0.3333, 0.6667, 0.1855], ["N", 0.3333, 0.1667, 0.1855], ["N", 0.5, 0.5, 0.1855], ["N", 0.6667, 0.8333, 0.1855], ["N", 0.5, 0.0, 0.1855], ["N", 0.6667, 0.3333, 0.1855], ["N", 0.8333, 0.6667, 0.1855], ["N", 0.8333, 0.1667, 0.1855], ["Ga", 0.0, 0.5, 0.2286], ["Ga", 0.1667, 0.8333, 0.2286], ["Ga", 0.0, 0.0, 0.2286], ["Ga", 0.1667, 0.3333, 0.2286], ["Ga", 0.3333, 0.6667, 0.2286], ["Ga", 0.3333, 0.1667, 0.2286], ["Ga", 0.5, 0.5, 0.2286], ["Ga", 0.6667, 0.8333, 0.2286], ["Ga", 0.5, 0.0, 0.2286], ["Ga", 0.6667, 0.3333, 0.2286], ["Ga", 0.8333, 0.6667, 0.2286], ["Ga", 0.8333, 0.1667, 0.2286], ["N", 0.1667, 0.6667, 0.2427], ["N", 0.3333, 1.0, 0.2427], ["N", 0.1667, 0.1667, 0.2427], ["N", 0.3333, 0.5, 0.2427], ["N", 0.5, 0.8333, 0.2427], ["N", 0.5, 0.3333, 0.2427], ["N", 0.6667, 0.6667, 0.2427], ["N", 0.8333, 1.0, 0.2427], ["N", 0.6667, 0.1667, 0.2427], ["N", 0.8333, 0.5, 0.2427], ["N", 0.0, 0.8333, 0.2427], ["N", 1.0, 0.3333, 0.2427], ["H", 0.3333, 1.0, 0.2651], ["H", 0.1667, 0.1667, 0.2651], ["H", 0.3333, 0.5, 0.2651], ["H", 0.5, 0.8333, 0.2651], ["H", 0.6667, 0.6667, 0.2651], ["H", 0.6667, 0.1667, 0.2651], ["H", 0.8333, 0.5, 0.2651], ["H", 0.0, 0.8333, 0.2651], ["H", 1.0, 0.3333, 0.2651], ["O", 0.9599, 0.9204, 0.8626], ["N", 0.1276, 0.497, 0.807], ["O", 0.2862, 0.9581, 0.7751], ["O", 0.4893, 0.4843, 0.9602], ["Al", 0.7232, 0.773, 0.7387], ["Al", 0.7905, 0.6687, 0.891], ["N", 0.1871, 0.3493, 0.6632], ["O", 0.9605, 0.4971, 0.9617], ["O", 0.9783, 0.5005, 0.859], ["O", 0.8642, 0.4854, 0.8037], ["N", 0.3392, 0.1717, 0.6585], ["Al", 0.3529, 0.3433, 0.6725], ["Al", 0.547, 0.3067, 0.7241], ["O", 0.0621, 0.3429, 0.9026], ["O", 0.2788, 0.6577, 0.7594], ["Al", 0.913, 0.4715, 0.6911], ["O", 0.3057, 0.2892, 0.8703], ["Al", 0.9065, 0.1362, 0.84], ["Al", 0.8765, 0.8502, 0.825], ["Al", 0.338, 0.9335, 0.8422], ["N", 0.858, 0.2025, 0.9589], ["N", 0.989, 0.8063, 0.8044], ["O", 0.3886, 0.8535, 0.8144], ["N", 0.16, 0.977, 0.7118], ["Al", 0.4299, 0.6372, 0.8756], ["Al", 0.3467, 0.503, 0.9444], ["Al", 0.8336, 0.81, 0.9417], ["Al", 0.8616, 0.9625, 0.8885], ["N", 0.4348, 0.2392, 0.7573], ["O", 0.5366, 0.7917, 0.8531], ["O", 0.2384, 0.0304, 0.8321], ["O", 0.4988, 0.4822, 0.6539], ["Al", 0.8254, 0.4962, 0.8412], ["Al", 0.987, 0.6549, 0.9412], ["O", 0.9163, 0.0688, 0.9201], ["O", 0.1623, 0.867, 0.659], ["O", 0.0278, 0.5056, 0.6597], ["Al", 0.2787, 0.0572, 0.7445], ["O", 0.5394, 0.7041, 0.7457], ["Al", 0.0009, 0.0091, 0.7318], ["Al", 0.1942, 0.5154, 0.6818], ["Al", 0.4436, 0.5308, 0.7265], ["N", 0.0369, 0.4404, 0.7147], ["O", 0.1768, 0.3475, 0.9572], ["O", 0.8324, 0.946, 0.755], ["O", 0.6958, 0.7559, 0.8174], ["O", 0.5391, 0.1556, 0.8054], ["O", 0.6504, 0.8297, 0.656], ["O", 0.3578, 0.4716, 0.907], ["Al", 0.467, 0.3994, 0.8899], ["O", 0.3411, 0.5845, 0.7069], ["Al", 0.0783, 0.8646, 0.8794], ["Al", 0.2862, 0.5441, 0.7854], ["Al", 0.8494, 0.6001, 0.7282], ["N", 0.4824, 0.2408, 0.9026], ["O", 0.184, 0.0101, 0.9044], ["Al", 0.6625, 0.3396, 0.8945], ["N", 0.8086, 0.6444, 0.9594], ["O", 0.9686, 0.6582, 0.6985], ["Al", 0.1977, 0.365, 0.8766], ["O", 0.5614, 0.9795, 0.9641], ["Al", 0.9467, 0.3743, 0.7993], ["Al", 0.5892, 0.0421, 0.7204], ["Al", 0.1348, 0.8062, 0.6967], ["O", 0.6946, 0.3325, 0.8561], ["O", 0.3347, 0.6841, 0.6563], ["Al", 0.2305, 0.189, 0.8393], ["Al", 0.4588, 0.9779, 0.7854], ["Al", 0.2561, 0.7591, 0.8996], ["O", 0.7492, 0.7984, 0.9048], ["O", 0.5208, 0.034, 0.8581], ["O", 0.0309, 0.0404, 0.6584], ["O", 0.0128, 0.1641, 0.7137], ["O", 0.9851, 0.614, 0.7539], ["Al", 0.017, 0.2393, 0.9356], ["Al", 0.5498, 0.8066, 0.8147], ["Al", 0.8166, 0.3391, 0.9492], ["Al", 0.5766, 0.9265, 0.8783], ["O", 0.5076, 0.1392, 0.7069], ["O", 0.9894, 0.9532, 0.9603], ["Al", 0.7411, 0.0245, 0.9436], ["O", 0.2457, 0.5378, 0.8636], ["O", 0.8708, 0.1778, 0.6583], ["Al", 0.1203, 0.9388, 0.9408], ["Al", 0.1493, 0.5969, 0.8411], ["O", 0.5123, 0.5421, 0.8614], ["Al", 0.6464, 0.4895, 0.9457], ["O", 0.7797, 0.0299, 0.8662], ["O", 0.6347, 0.3195, 0.6566], ["O", 0.7789, 0.6559, 0.6578], ["N", 0.7332, 0.437, 0.7091], ["N", 0.4209, 0.759, 0.9011], ["Al", 0.5666, 0.5771, 0.8237], ["Al", 0.2795, 0.2654, 0.7691], ["Al", 0.6316, 0.4965, 0.6813], ["O", 0.7871, 0.6647, 0.756], ["Al", 0.751, 0.7771, 0.6788], ["O", 0.3144, 0.4325, 0.7593], ["Al", 0.9355, 0.2595, 0.7311], ["O", 0.1214, 0.7991, 0.9615], ["O", 0.6396, 0.9734, 0.7962], ["Al", 0.1461, 0.9607, 0.7941], ["O", 0.6436, 0.6451, 0.7042], ["N", 0.137, 0.0828, 0.7642], ["N", 0.6598, 0.5013, 0.9058], ["O", 0.6332, 0.9951, 0.9138], ["O", 0.8301, 0.2324, 0.8256], ["O", 0.4976, 0.9997, 0.6546], ["Al", 0.8146, 0.0477, 0.7819], ["Al", 0.0158, 0.1858, 0.6745], ["Al", 0.6488, 0.1764, 0.8359], ["O", 0.9187, 0.2397, 0.7717], ["O", 0.6056, 0.4543, 0.8095], ["O", 0.6667, 0.3445, 0.9613], ["O", 0.2354, 0.7456, 0.7132], ["N", 0.9645, 0.7686, 0.9128], ["O", 0.484, 0.9404, 0.7496], ["O", 0.0984, 0.6155, 0.915], ["Al", 0.4968, 0.1551, 0.6686], ["O", 0.8245, 0.3643, 0.9107], ["Al", 0.1267, 0.6032, 0.7381], ["O", 0.341, 0.9167, 0.9236], ["Al", 0.1751, 0.027, 0.6727], ["O", 0.7188, 0.8639, 0.9598], ["Al", 0.4956, 0.288, 0.7957], ["Al", 0.4098, 0.7586, 0.7312], ["Al", 0.9977, 0.4599, 0.8953], ["Al", 0.4943, 0.8374, 0.6666], ["O", 0.5305, 0.8782, 0.7028], ["O", 0.0851, 0.2257, 0.8492], ["Al", 0.4677, 0.865, 0.9343], ["O", 0.9025, 0.0234, 0.8127], ["O", 0.3677, 0.664, 0.9592], ["O", 0.2853, 0.0936, 0.9562], ["O", 0.4413, 0.6203, 0.8068], ["Al", 0.9046, 0.6486, 0.784], ["O", 0.8625, 0.8688, 0.7081], ["N", 0.4546, 0.3862, 0.7062], ["O", 0.7593, 0.1615, 0.7243], ["N", 0.1949, 0.7904, 0.8637], ["O", 0.327, 0.2756, 0.8075], ["Al", 0.3585, 0.0884, 0.9196], ["O", 0.822, 0.6415, 0.8546]]}, "definitions": "The barrier for holes is the channel's valence edge less the insulator's, and that for electrons is the insulator's conduction edge less the channel's. By our own rule, the glass's valence edge passes over one filled level for every 20 anions, which in oxides usually puts it 0.2 to 0.7 eV under the highest, and with nitrogen can put it further. Its conduction edge passes over up to as many empty levels that are spread over fewer than ten atoms.", "run_times": ["r²SCAN and HSE06 on the channel's crystal (4 atoms): 11 s on 16 vCPUs (Intel Xeon).", "melt, quench and vibrations of the glass with PET-MAD, 6 runs (130 atoms): 1,934 to 3,005 s each on 4 vCPUs (AMD EPYC).", "r²SCAN relaxation of the glass in the DFT code, 6 runs (130 atoms): 76 to 394 s each on 16 vCPUs (AMD EPYC, Intel Xeon).", "levels of the glass in the DFT code, once with HSE06 and twice with dielectric-dependent PBE0, 6 runs (130 atoms): 138 to 437 s each on 16 vCPUs (AMD EPYC, Intel Xeon).", "melt and quench of the insulator on the channel with PET-MAD, 10 runs (311 atoms): 803 to 2,347 s each on 16 vCPUs (AMD EPYC, Intel Xeon).", "r²SCAN relaxation of the stack in the DFT code, 10 runs (401 atoms): 290 to 857 s each on 16 vCPUs (AMD EPYC, Intel Xeon)."]}